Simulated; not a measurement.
{"formula": "Ag2NCl3", "space_group": "C2/m", "property": "orbital make-up of the electronic states", "method": {"name": "r²SCAN+rVV10, with Löwdin's projections of the states", "program": "our DFT code", "known_error": "In our tests on 61 crystals, our DFT code and VASP agreed within 0.05 eV on a centre and 1 point on a share nine times in ten, but another choice of orbitals often changes a share by 10 to 60% of itself, and typically moves a centre by 0.1 eV, or by 0.3 for an early metal's d and 0.7 for a metal's p."}, "notes": ["Our DFT code projects the states on free atoms' orbitals, made orthogonal by Löwdin's method, and our own script averages over energy, so counts and shares are approximate.", "A shell's centre is the mean energy of the middle 80% of its filled states, over all its element's atoms, and its marks are the means around their 10% and 90% points. Its count includes its share of the bonds, so a formally empty shell has one too.", "What a shell has below the lowest energy that is counted, as in the 2s bands of N, O and F, is left out, so its count can be short.", "Energies are from the valence-band top, and states are counted down to −12 eV. A shell may have gaps between its marks, so its centre is a mean and needn't be a level. Weight in a distant band can pull a mark far out, and the centre too.", "The shares of the highest filled and the lowest empty state are means over any states that are degenerate with them. Those within 0.3 eV can differ, since a flatter band nearby can outweigh that state.", "The rest of the states lies in shells that aren't named, such as most elements' outer s, or in no orbital, as between the atoms. Most metals' empty p shells aren't projected on, so their neighbours' counts and shares take in part of that weight.", "The remaining notes are on the crystal's structure and ground state.", "r²SCAN+rVV10 puts Cu's and Ag's filled d levels too high, so such a compound's gap is typically 1 to 2 eV too narrow, and can close."], "caution": "The crystal's structure or ground state is in some doubt; see the notes after the results.", "structure": {"cell": {"a": 12.175, "b": 5.692, "c": 7.9, "beta": 96.79}, "sites": [["Ag", "4i", 0.1374, 0, 0.4231], ["Ag", "4i", 0.2604, 0, 0.8458], ["N", "4i", 0.4552, 0, 0.0019], ["Cl", "4i", 0.0599, 0, 0.7096], ["Cl", "4i", 0.1901, 0, 0.1266], ["Cl", "4i", 0.3375, 0, 0.5667]], "relaxed_in": "r²SCAN+rVV10", "starting_structure": "a calculated one from the Alexandria database"}, "values": {"filled_shells": {"Ag 4d": {"electrons_per_atom": 9.7, "centre_eV": -2.84, "lower_mark_eV": -4.5, "upper_mark_eV": -1.1}, "N 2p": {"electrons_per_atom": 3.1, "centre_eV": -6.54, "lower_mark_eV": -8.5, "upper_mark_eV": -5.6}, "Cl 3p": {"electrons_per_atom": 5.5, "centre_eV": -2.77, "lower_mark_eV": -4.8, "upper_mark_eV": -0.8}}, "shares_within_0.3_eV_of_the_valence_band_top_percent": {"Cl 3p": 58, "Ag 4d": 40, "the rest": 3}, "shares_within_0.3_eV_of_the_conduction_band_bottom_percent": {"Cl 3p": 57, "Ag 4d": 40, "N 2p": 1, "the rest": 2}, "shares_of_the_highest_filled_state_percent": {"Cl 3p": 59, "Ag 4d": 39, "the rest": 2}, "shares_of_the_lowest_empty_state_percent": {"Cl 3p": 56, "Ag 4d": 39, "N 2p": 2, "the rest": 3}}, "ground_state": {"method": "r²SCAN+rVV10", "program": "our DFT code", "energy_above_hull_meV_per_atom": 36, "magnetic_order": "none"}, "notes_on_the_results": {"notes": ["The remaining notes are on the crystal's structure and ground state.", "The crystal's relaxation began in space group P-1 with 12 atoms in the primitive cell, and ended within 0.03 Å of the higher symmetry of space group C2/m.", "The crystal's strongest bonds, judged by their lengths, formed layers before its relaxation, and now form a three-dimensional network."]}, "run_times": {"this_property": ["Our DFT code, r²SCAN+rVV10 single point with density of states (12 atoms, 120 k-points, 693-point k-mesh for the density of states): 62 s on 16 vCPUs (Intel Xeon)."]}}